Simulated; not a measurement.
{"formula": "Na2PdIn8", "space_group": "P4/mmm", "property": "orbital make-up of the electronic states", "method": {"name": "r²SCAN, with Löwdin's projections of the states", "program": "our DFT code", "known_error": "In our tests on 61 crystals, our DFT code and VASP agreed within 0.05 eV on a centre and 1 point on a share nine times in ten, but another choice of orbitals often changes a share by 10 to 60% of itself, and typically moves a centre by 0.1 eV, or by 0.3 for an early metal's d and 0.7 for a metal's p."}, "notes": ["Our DFT code projects the states on free atoms' orbitals, made orthogonal by Löwdin's method, and our own script averages over energy, so counts and shares are approximate.", "A shell's centre is the mean energy of the middle 80% of its filled states, over all its element's atoms, and its marks are the means around their 10% and 90% points. Its count includes its share of the bonds, so a formally empty shell has one too.", "Energies are from the Fermi level, and states are counted down to −12 eV, or −17 for In 5s and In 5p. A shell may have gaps between its marks, so its centre is a mean and needn't be a level. Weight in a distant band can pull a mark far out, and the centre too.", "Densities of states are of both spins, and are converged to about 5%, except beside narrow peaks and in dips. Those at the Fermi level are averaged over about 0.1 eV, so beside a steep edge they take in its tail.", "The rest of the states lies in shells that aren't named, such as most elements' outer s, or in no orbital, as between the atoms. Most metals' empty p shells aren't projected on, so their neighbours' counts and shares take in part of that weight.", "These states are calculated without spin–orbit coupling, which would split In 5p."], "structure": {"cell": {"a": 4.663, "c": 12.181}, "sites": [["Na", "2g", 0, 0, 0.3111], ["Pd", "1a", 0, 0, 0], ["In", "2e", 0, 0.5, 0.5], ["In", "2h", 0.5, 0.5, 0.3069], ["In", "4i", 0, 0.5, 0.1259]], "relaxed_in": "r²SCAN", "starting_structure": "a calculated one from the Alexandria database"}, "values": {"filled_shells": {"Pd 4d": {"electrons_per_atom": 9.3, "centre_eV": -3.55, "lower_mark_eV": -4.8, "upper_mark_eV": -2.2}, "In 5s": {"electrons_per_atom": 1.2, "centre_eV": -5.18, "lower_mark_eV": -8.2, "upper_mark_eV": -1.3}, "In 5p": {"electrons_per_atom": 2.0, "centre_eV": -3.08, "lower_mark_eV": -7.1, "upper_mark_eV": -0.6}}, "states_at_the_fermi_level_per_eV_per_atom": 0.34, "mean_states_per_eV_per_atom_in_ranges_from_the_fermi_level": {"−1.5 to 0 eV": 0.39, "−0.3 to 0 eV": 0.32, "0 to 0.3 eV": 0.35, "0 to 1.5 eV": 0.39}, "shares_at_the_fermi_level_percent": {"In 5p": 70, "In 5s": 22, "Pd 4d": 4, "the rest": 4}, "states_at_the_fermi_level_per_eV_per_atom_of_its_element": {"Pd 4d": 0.16, "In 5s": 0.1, "In 5p": 0.33}}, "ground_state": {"method": "r²SCAN", "program": "our DFT code", "energy_above_hull_meV_per_atom": 29, "magnetic_order": "none"}, "notes_on_the_results": {"notes": ["Within 1.5 eV of the Fermi level the density of states, per eV and atom and averaged over about 0.1 eV, is highest (0.46) at +0.85 eV. Within 1.5 eV of the Fermi level it is lowest (0.31) at −0.25 eV."]}, "run_times": {"this_property": ["Our DFT code, r²SCAN single point with density of states (11 atoms, 192 k-points, 1,176-point k-mesh for the density of states): 34 s on 16 vCPUs (Intel Xeon)."]}}